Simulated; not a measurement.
{"formula": "In4Sn3O12", "space_group": "P1", "property": "point defect", "of": {"defect": "Pm on In's site", "site": ["In", "1a", 0, 0, 0]}, "method": {"name": "HSE06 supercell at one k-point, with the atoms held where r²SCAN left them after a search in PBEsol, and corrected for its size, with the 4f electrons of Pm held in the core, as many as Pm³⁺ has", "program": "VASP 6.6.1, with our DFT code for the band gap and the permittivities, and pydefect 0.10.1 for the correction", "known_error": "This sort of defect wasn't checked systematically, but donors' levels deeper than 0.1 eV were 0.3 eV from measured ones on average, and anion vacancies' 0.5 eV; any level at which the 4f shell of Pm gains or loses an electron is missing, and so is any charge that needs one."}, "notes": ["VASP then ran HSE06 on three of the defect's structures and on the perfect cell, with the atoms held. Those are the states that were stable in r²SCAN or might become so, and the hybrid hasn't tested any other charge. The valence-band top is the perfect cell's highest level, moved by r²SCAN's step from its k-point to the true top, and the gap of 2.7 eV is HSE06's by our DFT code. These values leave out spin–orbit coupling, which hardly changes the ground state's gap.", "The 4f electrons of Pm are held in the core, so any band edge, level or trapping that they would bring is left out.", "An electron that might trap itself beside it wasn't sought. This Pm has no valence electron left to give once the defect's charge is 0, so at +2 the further holes are on the host's atoms, some of which may have formed a new bond. Only the nearest neighbours are listed, so longer bonds may be left out.", "The remaining notes are on the crystal's structure and ground state.", "The gap of an oxide of Zn, Cd, In or tetravalent Sn in r²SCAN is often half the real one."], "caution": "Some of these results are doubtful; see the notes after them.", "structure": {"cell": {"a": 6.184, "b": 6.242, "c": 6.273, "alpha": 99.47, "beta": 99.46, "gamma": 99.46}, "sites": [["In", "1a", 0, 0, 0], ["In", "1a", 0.0924, 0.5525, 0.2547], ["In", "1a", 0.5343, 0.2897, 0.18], ["In", "1a", 0.7058, 0.8153, 0.4666], ["Sn", "1a", 0.2558, 0.0831, 0.5444], ["Sn", "1a", 0.3968, 0.6902, 0.8627], ["Sn", "1a", 0.7922, 0.3746, 0.7243], ["O", "1a", 0.0781, 0.5859, 0.9063], ["O", "1a", 0.2159, 0.2647, 0.294], ["O", "1a", 0.3022, 0.7595, 0.5544], ["O", "1a", 0.3403, 0.0032, 0.9568], ["O", "1a", 0.4521, 0.373, 0.7511], ["O", "1a", 0.478, 0.6252, 0.1739], ["O", "1a", 0.574, 0.105, 0.4609], ["O", "1a", 0.7147, 0.7684, 0.8058], ["O", "1a", 0.8106, 0.2736, 0.0248], ["O", "1a", 0.8144, 0.4975, 0.4479], ["O", "1a", 0.9856, 0.1179, 0.6822], ["O", "1a", 0.9841, 0.8667, 0.2874]], "relaxed_in": "r²SCAN", "starting_structure": "a calculated one from the Materials Project"}, "values": {"host_band_gap_eV": 2.75, "stable_charges": null, "transition_levels": [{"charges": "+2/0", "above_valence_band_eV": null, "below_conduction_band_eV": null}]}, "ground_state": {"method": "r²SCAN", "program": "our DFT code", "energy_above_hull_meV_per_atom": 40, "magnetic_order": "none"}, "notes_on_the_results": {"notes": ["Charges from +2 to −2 were calculated, in a supercell of 76 atoms whose images lie 9.5 Å apart. There, at one mean-value k-point, away from Γ, VASP relaxed 17 defect structures with PBEsol, and then, with r²SCAN, the best at each charge that the defect held. A relaxation stops, often at its first step in the second functional, once it is predicted to gain under 4 meV more in the first or 8 meV in the second, and that gain is counted. One that runs out of steps may have up to 50 meV left. The size correction (after Kumagai and Oba) uses a static permittivity of 15.9 to 19.7 by axis. Of three sites it is on the one that is lowest at a charge of 0, by 0.03 and 0.12 eV in PBEsol. Its other charges were started only there, and on another site its levels may differ. Of the four sites that In has, only three were calculated.", "The study in r²SCAN has these doubts. A hole traps itself beside it by 0.69 eV, and in the perfect crystal by 0.64 eV, so the defect hardly binds it, and the energy and levels at a charge of +1 aren't counted. Whether a charge more positive than 0 is stable isn't known, since that turns on an energy that this method can't give. The hybrid ran only on its structures, so a level beside a charge of +1 isn't settled here either.", "As the Fermi level rises through the gap, the defect's charge seems to go from +2 to 0. (+2/0) isn't settled, and came out 0.64 eV above the valence-band top and 2.11 eV below the conduction-band bottom. It takes more than one electron at once (negative U), and there the charge +1 lies 0.14 eV higher. No negative state was found to be stable in the gap.", "Counting from the valence-band top, the study from r²SCAN's energies, in the same gap, has (+2/+1) unsettled at 0.39 eV; (+1/0) at 0.70 eV. That study's energy at a charge of +1 isn't plain r²SCAN's, whose self-interaction tends to spread a carrier. The trapped hole's energy is taken from its orbital, as calculated in the same structure without that carrier. Not all of that study's levels are settled.", "At a charge of 0, it has 7 O at 2.26 to 2.55 Å, where In had 7 O at 2.12 to 2.70 Å. At a charge of +2, it has 7 O at 2.23 to 2.49 Å, where In had 6 O at 2.12 to 2.32 Å, and lies 0.3 Å off the site, and one O atom has moved 1.1 Å off its site.", "At a charge of +2, HSE06 leaves a force of 1.2 eV/Å, net of any in the perfect cell, on an atom, so that state might gain up to some tenths of an eV by relaxing. With self-interaction taken out, the study in r²SCAN traps a hole 0.70 eV from the valence-band top, at a charge of +1. Methods can differ by half an eV or more on such a carrier, even on one structure.", "HSE06 often makes so wide a gap too narrow, by a few tenths of an eV or, in the widest, by over 2 eV, so levels may lie further from one edge or both than is given, and one just inside the true gap may be missed.", "Another form of this crystal is 1 meV per atom lower, so this one may be unstable to a distortion that this supercell can't hold."]}, "run_times": {"this_property": ["Our DFT code, r²SCAN single point (19 atoms, 48 k-points): 17 s on 4 vCPUs (AMD EPYC).", "Our DFT code, HSE06 single point with band energies (19 atoms, 48 k-points, bands at 1 k-point): 2.6 min on 16 vCPUs (AMD EPYC).", "Our DFT code, r²SCAN single point with band energies (19 atoms, 100 k-points, bands at 4 k-points): 13 s on 16 vCPUs (AMD EPYC).", "Our DFT code, r²SCAN DFPT Γ-point phonons, permittivity and Born charges with their ground state (19 atoms, 75 k-points, further k-points of its own for the field's response): 5.1 min on 16 vCPUs (AMD EPYC).", "pydefect, finite-size charge corrections, 23 runs: 2 to 5 s each on 4 vCPUs, summing to 62 s.", "Its runs, timed or not, include those on the perfect crystal, and the semilocal search for the defect's structures."]}}